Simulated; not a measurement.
{"formula": "TbPaMoO6", "space_group": "P4_2nm", "property": "refractive index and optical absorption", "method": {"name": "r²SCAN by independent particles, moved to HSE06's gap, without excitons, local fields, phonons or spin–orbit coupling", "program": "our DFT code", "known_error": "We have no test on magnets or with 4f electrons held in the core, and in our tests on 54 other crystals with direct gaps over 1.2 eV, it missed the refractive index measured below the gap by 3% on average."}, "notes": ["Spin–orbit coupling, which is left out, may change the gap and this spectrum.", "The onsets share the error of HSE06's gap. In our one test on a magnet of a 4d or 5d metal HSE06's gap was about 2 eV wider than the measured one, and in 44 magnetic insulators of 3d metals it missed by 0.7 eV on average.", "The remaining notes are on the crystal's structure and ground state.", "Few compounds of Pa have been made, so a missing competing phase is likelier than usual.", "Tb is calculated as trivalent, with its 4f electrons held in the core, so their moment and levels are left out. Its PAW file is pslibrary's, regenerated with an added f projector that was set by agreement with VASP.", "Tb's filled 4f level can really lie above the anions' bands, and narrow the gap greatly.", "The ground state's values with spin–orbit coupling are our DFT code's without it, plus the changes that VASP finds in r²SCAN, since our DFT code can't add it with our PAW files that hold 4f electrons in the core.", "r²SCAN can choose the wrong magnetic order, or give one to a crystal that really has none."], "caution": "Some of these results are doubtful; see the notes after them.", "values": {"refractive_index_at_long_wavelengths": 2.24, "electronic_permittivity": 5.02, "refractive_index_at_589_nm": 2.4, "refractive_index_at_589_nm_by_polarisation": {"across c": 2.4, "along c": 2.49}, "birefringence_at_long_wavelengths": 0.163, "birefringence_at_589_nm": 0.027, "abbe_number": null, "onset_of_direct_absorption_at_1_per_μm_eV": 1.83, "onset_above_band_gap_eV": 0.07, "onset_of_direct_absorption_at_10_per_μm_eV": 1.96, "direct_absorption_at_589_nm_per_μm": 14, "efficiency_of_an_ideal_solar_cell_0.5_μm_thick_by_direct_absorption_percent": 18.7}, "structure": {"cell": {"a": 4.969, "c": 10.195}, "sites": [["Tb", "2a", 0, 0, 0], ["Pa", "2a", 0, 0, 0.335], ["Mo", "2a", 0, 0, 0.6677], ["O", "4c", 0.1816, 0.1816, 0.5109], ["O", "4c", 0.1928, 0.1928, 0.8226], ["O", "4c", 0.2115, 0.2115, 0.1752]], "relaxed_in": "r²SCAN", "starting_structure": "a calculated one from the Alexandria database"}, "ground_state": {"method": "r²SCAN", "program": "our DFT code", "energy_above_hull_meV_per_atom": 204, "magnetic_order_without_4f_moments": "ferromagnetic", "kind_of_order_is_decided_in_this_method": false}, "notes_on_the_results": {"notes": ["Every transition is moved up by 1.28 eV, which makes the least direct gap 1.83 eV, as in HSE06. The band gap in HSE06 is 1.76 eV, and without phonons nothing is absorbed between the two.", "The transition across r²SCAN's least direct gap, at R, is forbidden or nearly so: its Kane energy 2|p|²/m is under 0.01 eV. No transition at that point up to 3.0 eV higher has a mean Kane energy of 1 eV.", "The polarisations' onsets lie close together: their spread, from where one reaches 1 per μm to where all do, is 0.02 eV.", "Up to 9 eV, the mean ε₂, smoothed by 0.1 eV, has peaks of 2.7 at 2.1 eV, 1.5 at 3.4 eV, 1.4 at 4.5 eV and 4.9 at 6.4 eV.", "Light of 589 nm lies above the direct gap, so the index there is the real part of a complex one, which we haven't tested and which can change fast with the wavelength. The mean index doesn't rise from 656 nm to 486, where it is 2.74 and 2.17, so it has no Abbe number.", "Sunlight (AM1.5G) offers 20.7 mA/cm² above the band gap of 1.76 eV, of which a film 500 nm thick on a mirror, with no reflection at its front, absorbs 14.0 by direct transitions. With only the radiative loss of a perfect absorber with that gap, a film's efficiency would be 18.7%. That is as uncertain as the absorption near the edge.", "The shift exceeds the gap that it corrects, so the strength of the absorption near the edge is uncertain. Where that absorption is strong, the index is uncertain too, even at long wavelengths. In a magnet one shift for all transitions is crude, and those within an ion's own shell, which colour many such crystals, are missing. Its magnetic order, with its orbitals, has less symmetry than the given structure, and so adds to any difference between polarisations. Domains, or warmth, would average that part out. With Pa, spin–orbit coupling could lower the edge by anything from almost nothing to about 1.2 eV, and no value from this spectrum is corrected for that. If p, d or f levels of Pa form a band edge, spin–orbit coupling mixes them, which can brighten a weak or forbidden transition, though not one that parity forbids. The 4f electrons of Tb are held in the core, so every transition from or to them is missing, and the real crystal can absorb light below these onsets. r²SCAN misplaces the f levels of Pa, so the transitions from or to them are unreliable.", "The order of its spins splits polarisations that the given structure makes alike, so the spread of the onsets is unsure, and the birefringence may owe something to that order.", "HSE06 can hold up moments and open a false gap in a compound of a 4d or 5d metal that is really a metal, as many ruthenates and molybdates are.", "The remaining notes are on the crystal's structure and ground state.", "The magnetic order is undecided, since an order that lay near or below parallel spins in rougher runs has no final run on this structure.", "A distortion to a lower symmetry strains the crystal by up to 0.6% and shifts atoms by up to 0.05 Å, which is averaged out in the structure that is given.", "The ground state's band edges weren't searched for again with spin–orbit coupling, so its gap with that may be too wide.", "Without a U, the gap in r²SCAN of a compound with moments on an open d shell can be several times too narrow."]}, "run_times": {"this_property": ["Our DFT code, HSE06 single point with band energies (18 atoms, 36 k-points, bands at 11 k-points, spin-polarised): 13 min on 16 vCPUs (AMD EPYC).", "Our DFT code, r²SCAN single point with independent-particle optics, 2 runs (18 atoms, 168 k-points, spin-polarised): 80 s (1 k-point for the optics, 68 empty bands) and 19 min (99 empty bands, k·p interpolation between the k-points) on 16 vCPUs (Intel Xeon).", "Together these used 9.0 vCPU-hours."]}}